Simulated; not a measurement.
{"formula": "TeO2", "space_group": "Pbca", "property": "dielectric response", "method": {"name": "r²SCAN perturbation theory for the field, and r²SCAN+rVV10 finite displacements for the vibrations, at 0 K", "program": "dft", "known_error": "In our tests against measurements, in r²SCAN, electronic permittivities of main-group and closed-shell compounds were typically 4% too high (65 crystals), and static ones under 20 were 4% off (85, mostly measured at room temperature)."}, "notes": ["The indices and the reflectance, at normal incidence, hold well below the gap and above the vibrations, and the polarisability is by Clausius and Mossotti's relation. A single permittivity is a mean over directions, and the single index and the reflectance follow from the mean electronic permittivity. The principal indices are listed lowest first, and the birefringence is their spread.", "Tensors have x along a and y in the plane of a and b, and a Born tensor is that of the atom at its site's listed position, with a row for each direction of the field. An element's sites are numbered in the structure's order.", "The listed frequencies are harmonic, at Γ and transverse, with each degenerate set given once. Stability away from Γ wasn't calculated.", "The values leave out spin–orbit coupling.", "The remaining notes are on the crystal's structure and ground state.", "A crystal with this formula and space group has been made, but this one began from another, predicted structure, and needn't have the same arrangement of atoms.", "The gap in r²SCAN+rVV10 is typically 20 to 30% too narrow, by our tests."], "values": {"static_permittivity": 13.4, "electronic_permittivity": 4.54, "ionic_permittivity": 8.85, "refractive_index": 2.13, "principal_refractive_indices": [1.922, 2.147, 2.303], "birefringence": 0.381, "reflectance_below_the_gap": 0.13, "electronic_polarisability_Å3_per_formula_unit": 5.92, "static_permittivity_tensor": [[20.2, 0, 0], [0, 14.5, 0], [0, 0, 5.5]], "electronic_permittivity_tensor": [[5.3, 0, 0], [0, 4.61, 0], [0, 0, 3.69]], "born_charges_e": [{"site": "Te", "mean": 4.25, "tensor": [[5.56, -0.04, 0.34], [0.27, 4.13, -0.05], [0.26, -0.02, 3.07]]}, {"site": "O1", "mean": -2.13, "tensor": [[-2.82, -0.31, 1.25], [-0.5, -2.03, -0.5], [0.24, -0.47, -1.55]]}, {"site": "O2", "mean": -2.12, "tensor": [[-2.74, 0.12, 1.43], [0.23, -2.1, 0.72], [0.38, 0.61, -1.52]]}], "infrared_active_frequencies_cm-1": [22, 54, 70, 157, 164, 183, 215, 233, 247, 256, 259, 344, 359, 363, 481, 494, 500, 504, 541, 613, 650, 659, 679, 687], "permittivity_that_each_adds": [1.89, 0.01, 0.15, 0.01, 1.29, 0.07, 0.13, 0.02, 0.0, 0.0, 0.01, 0.24, 0.73, 3.26, 0.13, 0.03, 0.01, 0.12, 0.46, 0.08, 0.01, 0.2, 0.01, 0.0], "other_optical_frequencies_cm-1": [41, 44, 46, 48, 85, 86, 90, 100, 107, 115, 162, 167, 185, 191, 199, 214, 224, 231, 247, 249, 258, 260, 344, 345, 346, 359, 404, 452, 454, 456, 499, 510, 513, 515, 523, 598, 633, 633, 636, 641, 677, 681, 689, 707, 716], "highest_polar_longitudinal_frequency_cm-1": 720}, "measured": ["Measured on TeO2 (alpha, tetragonal paratellurite, P41212): electronic permittivity 5.38 (single crystal, along c, 300 K, FT-IR reflectance).", "Measured on TeO2 (P41212): highest zone-centre phonon 786 cm⁻¹ (at 85 K, by Raman scattering, on a single crystal).", "Measured: refractive index 2.18 (tellurite, orthorhombic, at 671 nm).", "Measured: size of the birefringence 0.35 (tellurite, single crystal, at 671 nm).", "Measured on TeO2 (P41212): static permittivity 23.4 (single crystal, 298 K)."], "structure": {"cell": {"a": 5.21, "b": 13.784, "c": 5.105}, "sites": [["Te", "8c", 0.1869, 0.1276, 0.0755], ["O", "8c", 0.0171, 0.2076, 0.3325], ["O", "8c", 0.1375, 0.5476, 0.3272]], "relaxed_in": "r²SCAN+rVV10", "starting_structure": "a calculated one from the Alexandria database"}, "ground_state": {"method": "r²SCAN+rVV10", "program": "dft", "energy_above_hull_meV_per_atom": 9, "magnetic_order": "none"}, "notes_on_the_results": {"notes": ["Of the 8.85 that the ions add to the mean permittivity, 3.26 comes from the vibration at 363 cm⁻¹ (kinetic energy 84% O and 16% Te), 1.89 from that at 22 cm⁻¹ (73% Te and 27% O) and 1.29 from that at 164 cm⁻¹ (87% O and 13% Te). The polar vibrations' mean frequency, weighted by what each adds and taken over inverse squares, is 47 cm⁻¹.", "The lowest optical vibration's kinetic energy is 73% Te and 27% O, and the highest one's 92% O.", "The structure's symmetry forbids piezoelectricity.", "The remaining notes are on the crystal's structure and ground state.", "The crystal lies 9 meV per atom above another structure of this formula, a measured one (COD 1530871) in space group P4_32_12, whose strongest bonds, judged by their lengths, form a three-dimensional network."]}, "run_times": {"this_property": ["r²SCAN+rVV10 finite-difference Γ-point phonons with their ground state (24 atoms, 32 k-points): 1.8 min on 16 vCPUs (AMD EPYC).", "r²SCAN DFPT permittivity and Born charges with their ground state (24 atoms, 32 k-points, further k-points of its own for the field's response): 25 s on 16 vCPUs (AMD EPYC).", "Together these used 35 vCPU-minutes."]}}